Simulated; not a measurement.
{"formula": "La6Sb2Te3S", "space_group": "C2/m", "property": "orbital make-up of the electronic states", "method": {"name": "r²SCAN+rVV10, with Löwdin's projections of the states", "program": "our DFT code", "known_error": "In our tests on 61 crystals, our DFT code and VASP agreed within 0.05 eV on a centre and 1 point on a share nine times in ten, but another choice of orbitals often changes a share by 10 to 60% of itself, and typically moves a centre by 0.1 eV, or by 0.3 for an early metal's d and 0.7 for a metal's p."}, "notes": ["Our DFT code projects the states on free atoms' orbitals, made orthogonal by Löwdin's method, and our own script averages over energy, so counts and shares are approximate.", "A shell's centre is the mean energy of the middle 80% of its filled states, over all its element's atoms, and its marks are the means around their 10% and 90% points. Its count includes its share of the bonds, so a formally empty shell has one too.", "Energies are from the Fermi level, and states are counted down to −12 eV, or −17 for La 5d, Sb 5s, Sb 5p, Te 5s, Te 5p and S 3p. A shell may have gaps between its marks, so its centre is a mean and needn't be a level. Weight in a distant band can pull a mark far out, and the centre too.", "Densities of states are of both spins, and are converged to about 5%, except beside narrow peaks and in dips. Those at the Fermi level are averaged over about 0.1 eV, so beside a steep edge they take in its tail.", "The rest of the states lies in shells that aren't named, such as most elements' outer s, or in no orbital, as between the atoms. Most metals' empty p shells aren't projected on, so their neighbours' counts and shares take in part of that weight.", "The d shell of La is wide enough to take in part of the neighbours' states, so its weight in the filled states and at the Fermi level can be too high.", "The f shell of La is empty in the free atom, so its count is mixed in from other states, and its weight in the filled states and at the Fermi level depends much on the projection.", "These states are calculated without spin–orbit coupling, which would split Sb 5p and Te 5p."], "structure": {"cell": {"a": 19.781, "b": 4.503, "c": 9.08, "beta": 104}, "sites": [["La", "4i", 0.1531, 0, 0.5797], ["La", "4i", 0.1676, 0, 0.0791], ["La", "4i", 0.4995, 0, 0.7207], ["Sb", "4i", 0.3347, 0, 0.1683], ["Te", "2a", 0, 0, 0], ["Te", "4i", 0.3287, 0, 0.6638], ["S", "2c", 0, 0, 0.5]], "relaxed_in": "r²SCAN+rVV10", "starting_structure": "a calculated one from the Alexandria database"}, "values": {"filled_shells": {"La 5d": {"electrons_per_atom": 2.1, "centre_eV": -2.94, "lower_mark_eV": null, "upper_mark_eV": -0.4}, "La 4f": {"electrons_per_atom": 0.2, "centre_eV": -2.11, "lower_mark_eV": -4.5, "upper_mark_eV": -0.2}, "Sb 5s": {"electrons_per_atom": 1.5, "centre_eV": -9.32, "lower_mark_eV": -9.5, "upper_mark_eV": -9.1}, "Sb 5p": {"electrons_per_atom": 3.7, "centre_eV": -2.47, "lower_mark_eV": -3.5, "upper_mark_eV": -2.0}, "Te 5s": {"electrons_per_atom": 1.6, "centre_eV": -12.03, "lower_mark_eV": -12.2, "upper_mark_eV": -11.9}, "Te 5p": {"electrons_per_atom": 4.4, "centre_eV": -3.76, "lower_mark_eV": -4.5, "upper_mark_eV": -2.7}, "S 3p": {"electrons_per_atom": 4.5, "centre_eV": -4.69, "lower_mark_eV": -5.1, "upper_mark_eV": -3.9}}, "states_at_the_fermi_level_per_eV_per_atom": 0.36, "mean_states_per_eV_per_atom_in_ranges_from_the_fermi_level": {"−1.5 to 0 eV": 0.22, "−0.3 to 0 eV": 0.35, "0 to 0.3 eV": 0.53, "0 to 1.5 eV": 1.73}, "shares_at_the_fermi_level_percent": {"La 5d": 73, "La 4f": 14, "Te 5p": 4, "Sb 5p": 3, "S 3p": 1, "the rest": 5}, "states_at_the_fermi_level_per_eV_per_atom_of_its_element": {"La 5d": 0.53, "La 4f": 0.11, "Sb 5s": 0.002, "Sb 5p": 0.056, "Te 5s": 0.002, "Te 5p": 0.053, "S 3p": 0.03}}, "ground_state": {"method": "r²SCAN+rVV10", "program": "our DFT code", "energy_above_hull_meV_per_atom": 27, "magnetic_order": "none"}, "notes_on_the_results": {"notes": ["Part of La 5d lies far down, among the s bands, which pull its lower mark down to −8.0 eV, so that isn't given as a value.", "Within 1.5 eV of the Fermi level the density of states, per eV and atom and averaged over about 0.1 eV, is highest (8.14) at the upper end of that range. Within 1.5 eV of the Fermi level it is lowest (0.005) at −1.40 eV."]}, "run_times": {"this_property": ["Our DFT code, r²SCAN+rVV10 single point with density of states (12 atoms, 256 k-points, 1,800-point k-mesh for the density of states): 2.2 min on 16 vCPUs (AMD EPYC)."]}}